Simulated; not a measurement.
{"formula": "WS2", "space_group": "R3m", "property": "point defect", "of": {"defect": "Nb on W's site"}, "method": {"name": "r²SCAN+rVV10 supercell at one k-point, searched from several starting structures in PBEsol, corrected for its size, and set against HSE06's band edges", "program": "VASP 6.6.1, with our DFT code for the band edges and the permittivity, and pydefect 0.10.1 for the correction", "known_error": "Twenty-four acceptors' levels were 0.26 eV from measured ones on average, and mostly too deep; formation energies were 0.5 eV off for Schottky and Frenkel pairs, nearly all in halides, and a like calculation of neutral oxygen vacancies was 0.8 eV off."}, "notes": ["Charges from +1 to −1 were calculated, in a supercell of 48 atoms whose images lie 9.6 Å apart. There, at one mean-value k-point, away from Γ, VASP relaxed eight defect structures with PBEsol, and then, with r²SCAN+rVV10, the best at each charge that the defect held. A relaxation stops, often at its first step in the second functional, once it is predicted to gain under 4 meV more in the first or 8 meV in the second, and that gain is counted. One that runs out of steps may have up to 50 meV left. The size correction (after Kumagai and Oba) uses a static permittivity of 5.5 to 13.4 by axis.", "Where Nb has a partly filled d or f shell, its levels are less sure, since r²SCAN misplaces such a shell.", "Only the nearest neighbours are listed, so longer bonds may be left out.", "The remaining notes are on the crystal's structure and ground state.", "The gap in r²SCAN+rVV10 is typically 20 to 30% too narrow, by our tests.", "With spin–orbit coupling a gap in r²SCAN+rVV10 is usually too narrow, so it needn't be nearer the real one than the gap without."], "caution": "Some of these results are doubtful; see the notes after them.", "values": {"host_band_gap_eV": 1.61, "stable_charges": [0, -1], "transition_levels": [{"charges": "0/-1", "above_valence_band_eV": 0.09, "below_conduction_band_eV": 1.51, "kind": "shallow acceptor"}], "formation_energy_with_fermi_level_at_valence_band_top_eV": {"0": 0.12, "-1": 0.21}, "formation_energy_with_fermi_level_in_mid_gap_eV": -0.59, "growth_for_these_energies": {"favours_the_defect": "most", "chemical_potentials_from_elements_at_0_K_eV": {"Nb": -2.98, "W": -2.05}, "in_equilibrium_with": ["solid NbS₂ from the Materials Project"]}}, "structure": {"cell": {"a": 3.172, "c": 18.714}, "sites": [["W", "3a", 0, 0, 0], ["S", "3a", 0, 0, 0.2499], ["S", "3a", 0, 0, 0.4168]], "relaxed_in": "r²SCAN+rVV10", "starting_structure": "a measured one from the Crystallography Open Database"}, "ground_state": {"method": "r²SCAN+rVV10", "program": "our DFT code", "energy_above_hull_meV_per_atom": 0, "magnetic_order": "none"}, "notes_on_the_results": {"notes": ["Aligned by the mean electrostatic potential, HSE06's valence-band top lies 0.23 eV below r²SCAN+rVV10's, and its conduction-band bottom 0.20 eV above r²SCAN+rVV10's, whose gap is 1.18 eV with the supercell's settings. These values leave out spin–orbit coupling, which narrows the ground state's gap by 0.13 eV. Unless it is said below, a deep level stays put while those edges move, so its depth changes by that edge's shift.", "The level (0/−1) is shallow: no deeper state of its hole was found by a search that began in PBEsol, and a hydrogen-like model with a calculated band mass of 0.67 free-electron masses binds it by roughly 0.092 eV.", "At a charge of −1, it has 6 S at 2.45 Å, where W had 6 S at 2.41 Å.", "With the Fermi level at the valence-band top, the formation energy is 1.08 eV at a charge of +1. By these runs that charge is never stable, and in a larger cell the defect may not keep it.", "With the Fermi level less than 1.39 eV below the conduction-band bottom its energy is below zero, so it would form until it had pushed the Fermi level back."]}, "run_times": {"this_property": ["Our DFT code, r²SCAN single point, 2 runs (3 atoms): 2 s (196 k-points) and 3 s (722 k-points) on 4 vCPUs (AMD EPYC).", "Our DFT code, r²SCAN single point with band energies, 3 runs (3 atoms): from 3 s (196 k-points, bands at 37 k-points) to 4 s (196 k-points, bands at 151 k-points) on 4 vCPUs (AMD EPYC), summing to 10 s.", "Our DFT code, HSE06 single point with band energies (3 atoms, 432 k-points, bands at 2 k-points): 15 s on 16 vCPUs (AMD EPYC).", "Our DFT code, r²SCAN DFPT Γ-point phonons, permittivity and Born charges with their ground state (3 atoms, 338 k-points, further k-points of its own for the field's response): 11 s on 4 vCPUs (AMD EPYC).", "pydefect, finite-size charge corrections, 8 runs: 2 s each on 4 vCPUs (AMD EPYC), summing to 16 s.", "Its runs, timed or not, include those on the perfect crystal, and any on an element, but not those behind its hull of competing phases."]}}